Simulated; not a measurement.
{"formula": "Cu4OF5", "space_group": "Pmn2_1", "property": "magnetic ground state among collinear orders", "method": {"name": "r²SCAN", "program": "dft", "known_error": "On oxides and halides that come out as metals without a U in our tests, it told rightly whether a magnet has a net moment or is an antiferromagnet in 25 of 44, and gave moments to 32 of 38 that have no magnetic order. Its competing phases and elements may have used any of our builds. Put on one zero, their energies agreed within 0.13 meV per atom in nine of ten, but about one magnetic run in fifty ended in another state."}, "notes": ["The moments are spins alone, and a site's is that within a sphere whose radius is about 0.4 of its atom's shortest bond.", "A label such as Cu1 counts that element's sites, in the structure's order.", "r²SCAN binds monovalent Cu in oxides too weakly against divalent Cu and the metal, by about 0.1 eV for each Cu atom in our test against measurement. So it makes Cu₂O unstable against CuO and Cu, though the real one is stable.", "Without a U, r²SCAN can turn an insulating oxide or halide with moments into a metal.", "r²SCAN can give a metal moments that are too large, or that the real one lacks, and can choose the wrong order."], "caution": "Some of these results are doubtful; see the notes after them.", "values": {"magnetic_order": "ferromagnetic", "kind_of_order_is_decided_in_this_method": true, "net_moment_μB_per_formula_unit": 3.0, "magnetisation_T": 0.3, "site_moments_μB": {"Cu1": 0.65, "Cu2": 0.58, "Cu3": 0.52, "O": 0.32, "F1": 0.06, "F2": 0.08, "F3": 0.08}, "spin_polarisation_at_fermi_level_percent": -100, "whole_band_gap_of_the_insulating_spin_eV": 2.47, "list_of_orders_from_another_structure_or_filling": [{"order": "parallel spins", "energy_meV_per_magnetic_atom": 0}, {"order": "spins opposed in none of the Cu–Cu pairs at 2.66 Å, none at 3.13 Å, all at 3.37 Å, all at 3.44 Å and none at 3.84 Å", "energy_meV_per_magnetic_atom": 2.9}, {"order": "spins opposed in none of the Cu–Cu pairs at 2.66 Å, none at 3.13 Å, none at 3.37 Å, all at 3.44 Å and all at 3.84 Å", "energy_meV_per_magnetic_atom": 3.1}, {"order": "spins opposed in none of the Cu–Cu pairs at 2.66 Å, 1/4 at 3.13 Å, half at 3.37 Å, 1/4 at 3.44 Å and 1/4 at 3.84 Å", "energy_meV_per_magnetic_atom": 5.5}, {"order": "spins opposed in all of the Cu–Cu pairs at 2.66 Å, half at 3.13 Å, all at 3.37 Å, half at 3.44 Å and half at 3.84 Å", "energy_meV_per_magnetic_atom": 32}]}, "structure": {"cell": {"a": 6.771, "b": 5.009, "c": 6.816}, "sites": [["Cu", "2a", 0, 0.0046, 0], ["Cu", "2a", 0, 0.0062, 0.4795], ["Cu", "4b", 0.1988, 0.5429, 0.2813], ["O", "2a", 0, 0.8102, 0.2408], ["F", "2a", 0, 0.177, 0.7358], ["F", "4b", 0.2318, 0.3037, 0.0472], ["F", "4b", 0.2436, 0.7923, 0.9162]], "relaxed_in": "r²SCAN", "starting_structure": "a calculated one from the Alexandria database"}, "ground_state": {"method": "r²SCAN", "program": "dft", "energy_above_hull_meV_per_atom": 91}, "notes_on_the_results": {"notes": ["By their coarse meshes of k-points, the list's energies can be several meV off.", "The runs in the list of orders had another structure, spin state or filling of the orbitals than the ground state, so their energies don't measure the coupling of its spins.", "The polarisation is averaged over about 0.1 eV, and is negative since it favours the minority spin.", "The crystal's relaxation began in space group Pmmn with 20 atoms in the primitive cell, and didn't keep that symmetry.", "This is the lowest state found from 61 collinear starts. The list's distances and energies, per Cu, are from rougher runs with fewer k-points, on one structure from earlier in the search, far from the final one. With the two compared states relaxed and with the full k-points, the best other state (spins opposed in none of the pairs at 2.66 Å, 1/4 at 3.13 Å, half at 3.37 Å, 1/4 at 3.44 Å and 1/4 at 3.84 Å) lies 9.8 meV per Cu higher. The list leaves out further states, from +7.6 up.", "Parallel spins gain 42 meV per Cu by a distortion that changes the crystal's symmetry, to which an opposed order led, and the comparison allows for that.", "It is a half-metal, with its gap in the majority spin."]}}